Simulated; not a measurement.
{"property": "XPS core-level shifts at a defect", "host": "diamond", "formula": "C", "space_group": "Fd-3m", "defect": "Mg on a site of C next to Mg on a site of C", "symbol": "Mg_C–Mg_C(-2)", "charge": -2, "series": ["Core-level shifts of Mg in diamond", "Core-level shifts of the host's atoms around a guest on a site of C next to Mg on a site of C in diamond"], "method": "Every value is calculated by DFT, and not measured, in the plane-wave PAW program VASP 6.6.1. The cell has 216 sites, on a lattice from r²SCAN in our DFT code, with one mean-value k-point, a cutoff of 410 eV and the PAW files C and Mg_GW. The start is the lowest state of this charge in an earlier search of many sites, shapes and spins, in r²SCAN and HSE06. Its relaxation is in the meta-GGA r²SCAN, as a closed shell. That state's bonds, charges and core levels are used to choose at most three atoms, within 5.5 Å of the defect. On that structure, r²SCAN, the screened hybrid HSE06 and the GGA PBEsol give each one's binding energy as the difference of two total energies (ΔSCF), without and with a whole core hole. Its electron leaves the cell, the valence electrons relax, and the atoms and the other core electrons are held. The hole has no spin, and there is no spin–orbit coupling. Such an energy holds a constant of the PAW file, so only its shift is given, from a reference in the same supercell. Our own code aligns each cell with the perfect one by its far atoms' core levels, and takes out the potential of a charged defect's images, as Kumagai and Oba's point charges (Phys. Rev. B 89, 195205) in the crystal's calculated static permittivity. The warm-ups start from neutral atoms' density, which in a charged cell draws a harmless warning from VASP's mixer (BRMIX).", "definitions": "A positive shift is to a higher binding energy. It's that between two peaks of one sample, with one Fermi level, in the limit of few defects. A defect that moves the Fermi level also moves all the peaks together, which isn't counted. A charged defect's own potential is counted, with no screening by free carriers or by a nearby defect of the other sign. The initial-state part is from the Kohn–Sham core level in the ground state, and the screening part is the rest, which is negative where the electrons screen the hole better than at the reference. The final state is the one that an SCF with a closed shell reached, and there are no satellites, widths or intensities. Few atoms lie beside a dilute defect, so a shift doesn't show that its peak could be seen. A small v is a vacancy.", "lab_check": "This method missed its lab check, whose mark was a mean miss of 25%. On 36 shifts of a host's atom with one or two known bonds changed, r²SCAN's mean miss was 0.63 eV, or 56% of the measured shifts' mean size (59% in HSE06 and 52% in PBEsol). Of the 34 that were measured at 0.3 eV or more, it gave 33 the right sign and 1 almost no shift, but it gave the smaller shift of Si–H in silicon the wrong sign. All are lines of O, C, Si, Ge or As, so no metal's line was checked, and none was measured at a lone defect in a bulk crystal. They are of the same bond at a surface, at an interface or in a film, where its strain, screening and charge differ. Our shift was too large in 13 of the 14 where our defect was charged (mostly O–H), and too small in 15 of the 22 where it was neutral. On 6 shifts between two forms of a guest, mostly in heavily doped or implanted samples, r²SCAN's mean miss was 2.55 eV (89%), with every sign right. Most of that miss is from two shifts in SiO₂ between forms of opposite charge, which it made about 2.5 times too large.", "known_error": "In our tests in r²SCAN, a cell about twice as large moved 35 shifts at 16 charged defects by a mean 0.02 eV (1.5% of their mean size) and at most 0.08, and 12 shifts at 6 neutral ones by a mean 0.04 eV (6%) and at most 0.15, at a deep defect in silicon. A cutoff of 600 eV with harder PAW files for the light elements moved 20 shifts by a mean 0.01 eV (0.7%). Like atoms' core levels in the perfect cells differ by up to 0.04 eV, and mostly by under 0.01, so a shift of under 0.1 eV means little. Searching 61 defects again, with three times the random moves, found a lower state at 7 of their 183 stable charges (4%).", "notes": ["A list of an atom's neighbours stops at twelve or fourteen, and may skip mere contacts, so more atoms can lie within its range of lengths.", "With one k-point, atoms that should be alike beside a deep defect in silicon can differ in their places and shifts, and the most shifted of them is the one given. This host has shown the same error.", "In our test on one pair of gas molecules, the frozen core of this PAW file for Mg made the Mg 2p shift 13% larger than all-electron ΔSCF's in PySCF."], "lines": [{"line": "Mg 2p", "atom": "Mg1", "which": "the defect's own Mg", "neighbours_in_r²SCAN": "9 C at 1.82 to 2.11 Å and 1 Mg at 2.12 Å", "against": "the line of Mg_C(-2) in the same crystal", "shift_eV": {"r²SCAN": 2.79, "HSE06": 2.88, "PBEsol": 2.66}, "agreement_between_methods": "The three methods agree on the sign. They span 0.22 eV, or 8% of their mean size.", "parts_in_r²SCAN_eV": {"initial_state": 2.71, "screening": 0.08}, "alignment_and_images_included_in_r²SCAN_eV": 0.04, "reference_sites_in_r²SCAN": [{"neighbours": "14 C at 1.83 to 2.56 Å"}]}, {"line": "Mg 2p", "atom": "Mg2", "which": "the defect's own Mg", "neighbours_in_r²SCAN": "6 C at 1.94 to 2.29 Å and 1 Mg at 2.12 Å", "against": "the line of Mg_C(-2) in the same crystal", "shift_eV": {"r²SCAN": 1.17, "HSE06": 1.2, "PBEsol": 1.04}, "agreement_between_methods": "The three methods agree on the sign. They span 0.16 eV, or 14% of their mean size.", "parts_in_r²SCAN_eV": {"initial_state": 1.03, "screening": 0.14}, "alignment_and_images_included_in_r²SCAN_eV": 0.04, "reference_sites_in_r²SCAN": [{"neighbours": "14 C at 1.83 to 2.56 Å"}]}, {"line": "C 1s", "atom": "C3", "which": "the C whose bonds the defect changes most, or one of several such, which is on or near a site of its own, 1.8 Å from the nearest part of the defect", "neighbours_in_r²SCAN": "3 C at 1.48 to 1.59 Å and 2 Mg at 1.82 to 2.28 Å", "against": "the line of C in the perfect crystal", "shift_eV": {"r²SCAN": -3.71, "HSE06": -3.78, "PBEsol": -3.62}, "agreement_between_methods": "The three methods agree on the sign. They span 0.16 eV, or 4% of their mean size.", "parts_in_r²SCAN_eV": {"initial_state": -3.78, "screening": 0.07}, "alignment_and_images_included_in_r²SCAN_eV": -1.17, "reference_sites_in_r²SCAN": [{"neighbours": "4 C at 1.54 Å"}]}], "structure_in_r²SCAN": {"shape": "One Mg lies between the sites, with 9 C at 1.82 to 2.11 Å and 1 Mg at 2.12 Å. One Mg lies 0.51 Å from a 4-fold site of C, with 6 C at 1.94 to 2.29 Å and 1 Mg at 2.12 Å. A 4-fold site of C is empty, 1.09 Å from the Mg and 1.03 Å from the Mg. Those two atoms are 2.12 Å apart.", "largest_force_eV_per_Å": 0.02, "nearest_and_most_shifted_atoms": {"columns": "atom, x, y and z (Å from the defect's middle), and initial-state shift (eV; C 1s and Mg 2p) from its own site in the perfect crystal, or for one of the defect's own atoms from its reference", "rows": ["Mg1 0.618 -0.618 0.619 +2.71", "Mg2 -0.607 0.607 -0.608 +1.03", "C3 -1.131 -0.965 0.964 -3.78", "C4 0.965 1.132 0.964 -3.78", "C5 0.966 -0.966 -1.131 -3.77", "C6 -0.115 -1.832 1.833 -0.51", "C7 1.833 0.116 1.833 -0.51", "C8 1.833 -1.832 -0.116 -0.51", "C9 -1.882 -0.119 -1.880 -4.80", "C10 0.119 1.882 -1.880 -4.80", "C11 -1.882 1.882 0.118 -4.78", "C12 0.865 -0.865 2.703 -0.36", "C13 0.865 -2.702 0.865 -0.37", "C14 2.703 -0.865 0.865 -0.37", "C15 -1.861 0.004 1.809 -1.65", "C16 1.809 0.004 -1.861 -1.65", "C17 0.914 0.932 -2.717 -1.88", "C18 0.914 2.718 -0.932 -1.88"]}, "references": {"Mg_C(-2)": "One Mg lies on a 4-fold site of C, with 12 C at 1.83 to 2.56 Å."}, "primitive_cell_Å": ["0.0000 1.7799 -1.7799", "-1.7799 -1.7799 0.0000", "0.0000 1.7799 1.7799"], "supercell_matrix": [[-3, 0, 3], [-3, 0, -3], [-3, -6, -3]], "nearest_image_Å": 10.7}, "run_times": ["r²SCAN relaxation in VASP, with core levels and a triplet's single point, 2 runs (216 atoms): 443 to 464 s each on 16 vCPUs (AMD EPYC).", "r²SCAN relaxation of the perfect cell in VASP, with core levels and Bader charges (216 atoms): 156 s on 16 vCPUs (AMD EPYC).", "r²SCAN single point in VASP, and its Bader charges in critic2 (216 atoms): 141 s on 16 vCPUs (AMD EPYC).", "r²SCAN single points without a core hole and with each, in VASP, from a semilocal warm-up, 3 runs (216 atoms): 201 to 654 s each on 16 vCPUs (AMD EPYC, Intel Xeon).", "HSE06 single point without a core hole, in VASP, from a semilocal warm-up, 3 runs (216 atoms): 338 to 385 s each on 16 vCPUs (AMD EPYC).", "HSE06 single point with a core hole, in VASP, from a semilocal warm-up, 5 runs (216 atoms): 319 to 455 s each on 16 vCPUs (AMD EPYC, Intel Xeon).", "PBEsol single points without a core hole and with each, in VASP, from a semilocal warm-up, 3 runs (216 atoms): 91 to 242 s each on 16 vCPUs (AMD EPYC).", "PBEsol single point without a core hole, in VASP, from a semilocal warm-up (216 atoms): 80 s on 16 vCPUs (AMD EPYC)."]}